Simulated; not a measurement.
{"formula": "SrSnSe2", "space_group": "Cm", "property": "Pockels effect", "method": {"name": "r²SCAN perturbation theory for χ⁽²⁾, the Raman tensors and the Born charges, and r²SCAN+rVV10 finite displacements for the vibrations at Γ, in a clamped cell at 0 K and at low optical frequency", "program": "The DFT code, with our own scripts for combining those by Veithen, Gonze and Ghosez's formula", "known_error": "The error of these figures isn't known, since our tests against measurement counted no such run."}, "notes": ["Where a cation has a lone pair, as Pb, Bi and Sn can, r²SCAN can greatly overstate the polar distortion, as it did in PbTiO₃ and Sn₂P₂S₆.", "The values leave out spin–orbit coupling."], "caution": "Some of these results are doubtful; see the notes after them.", "values": {"largest_r_pm_per_V": null, "largest_n3r_pm_per_V": null, "largest_n3r_over_the_permittivity_along_the_field_pm_per_V": null}, "structure": {"cell": {"a": 6.189, "b": 6.137, "c": 6.192, "beta": 89.62}, "sites": [["Sr", "2a", 0, 0, 0], ["Sn", "2a", 0.4827, 0, 0.5201], ["Se", "2a", 0.0305, 0, 0.5023], ["Se", "2a", 0.4986, 0, 0.9703]], "relaxed_in": "r²SCAN+rVV10", "starting_structure": "a calculated one from the Alexandria database"}, "ground_state": {"method": "r²SCAN+rVV10", "program": "dft", "energy_above_hull_meV_per_atom": 18, "magnetic_order": "none"}, "notes_on_the_results": {"notes": ["This run failed a check, so its figures are only in these notes, as calculated, and aren't given as values. In r²SCAN+rVV10 the least direct gap is only 0.55 eV, under our limit of 0.7 eV, below which a response of third order depends strongly on the gap, and may not be converged.", "No r is given. A vibration at Γ is imaginary, at 29i cm⁻¹, so in r²SCAN+rVV10 the crystal would distort, unless zero-point motion or heat holds it. The ions' response is given only at a minimum. That vibration's kinetic energy is 64% Se and 36% Sn. Moving the atoms along the vibration at 29i cm⁻¹ would lower the space group to P1.", "The electrons' response keeps r²SCAN's own gap, which is about 0.6 eV on its k-mesh, though a mesh can miss the band edges. Their part of r doesn't rest on the vibrations, and in its own best directions reaches 22.2 pm/V. Their refractive index at low frequency is 3.153 for light polarised at θ = 5° from z and φ = 180° from x; 3.326 at θ = 85° from z and φ = 0° from x; 3.882 along b (x lies along a, and z is normal to a and b).", "The remaining notes are on the crystal's structure and ground state.", "At its size, the gap in r²SCAN+rVV10 is typically 20 to 40% too narrow, by our tests, and can be under half the real one."]}, "run_times": {"this_property": ["r²SCAN DFPT Raman tensors and χ⁽²⁾ with their ground state (4 atoms, 144 k-points, 1,690-point k-mesh for the density and further k-points of its own for the field's response): 9.4 min on 16 vCPUs (AMD EPYC).", "r²SCAN+rVV10 finite-difference Γ-point phonons with their ground state, 2 runs (4 atoms): 42 s (300 k-points) and 2.8 min (1,280 k-points) on 16 vCPUs (AMD EPYC).", "r²SCAN DFPT permittivity and Born charges with their ground state (4 atoms, 300 k-points, 2,025-point k-mesh for the density and further k-points of its own for the field's response): 2.5 min on 16 vCPUs (AMD EPYC).", "Together these used 4.1 vCPU-hours."]}}